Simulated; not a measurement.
{"formula": "TiRhPd2", "space_group": "P4/mmm", "property": "orbital make-up of the electronic states", "method": {"name": "r²SCAN, with Löwdin's projections of the states", "program": "our DFT code", "known_error": "In our tests on 61 crystals, our DFT code and VASP agreed within 0.05 eV on a centre and 1 point on a share nine times in ten, but another choice of orbitals often changes a share by 10 to 60% of itself, and typically moves a centre by 0.1 eV, or by 0.3 for an early metal's d and 0.7 for a metal's p."}, "notes": ["Our DFT code projects the states on free atoms' orbitals, made orthogonal by Löwdin's method, and our own script averages over energy, so counts and shares are approximate.", "A shell's centre is the mean energy of the middle 80% of its filled states, over all its element's atoms, and its marks are the means around their 10% and 90% points. Its count includes its share of the bonds, so a formally empty shell has one too.", "Energies are from the Fermi level, and states are counted down to −12 eV, or −17 for Ti 3d. A shell may have gaps between its marks, so its centre is a mean and needn't be a level. Weight in a distant band can pull a mark far out, and the centre too.", "Densities of states are of both spins, and are converged to about 5%, except beside narrow peaks and in dips. Those at the Fermi level are averaged over about 0.1 eV, so beside a steep edge they take in its tail.", "The rest of the states lies in shells that aren't named, such as most elements' outer s, or in no orbital, as between the atoms. Most metals' empty p shells aren't projected on, so their neighbours' counts and shares take in part of that weight."], "values": {"filled_shells": {"Ti 3d": {"electrons_per_atom": 2.7, "centre_eV": -2.43, "lower_mark_eV": -4.9, "upper_mark_eV": -0.4}, "Rh 4d": {"electrons_per_atom": 8.3, "centre_eV": -2.43, "lower_mark_eV": -4.8, "upper_mark_eV": -0.6}, "Pd 4d": {"electrons_per_atom": 9.2, "centre_eV": -3.36, "lower_mark_eV": -5.1, "upper_mark_eV": -1.2}}, "states_at_the_fermi_level_per_eV_per_atom": 0.84, "mean_states_per_eV_per_atom_in_ranges_from_the_fermi_level": {"−1.5 to 0 eV": 1.05, "−0.3 to 0 eV": 0.96, "0 to 0.3 eV": 0.5, "0 to 1.5 eV": 0.82}, "shares_at_the_fermi_level_percent": {"Pd 4d": 43, "Rh 4d": 36, "Ti 3d": 12, "the rest": 9}, "states_at_the_fermi_level_per_eV_per_atom_of_its_element": {"Ti 3d": 0.41, "Rh 4d": 1.21, "Pd 4d": 0.72}}, "structure": {"cell": {"a": 3.831, "c": 3.942}, "sites": [["Ti", "1a", 0, 0, 0], ["Rh", "1c", 0.5, 0.5, 0], ["Pd", "2e", 0, 0.5, 0.5]], "relaxed_in": "r²SCAN", "starting_structure": "a calculated one from the Alexandria database"}, "ground_state": {"method": "r²SCAN", "program": "our DFT code", "energy_above_hull_meV_per_atom": 36, "magnetic_order": "none"}, "notes_on_the_results": {"notes": ["Within 1.5 eV of the Fermi level the density of states, per eV and atom and averaged over about 0.1 eV, is highest (2.22) at +1.35 eV. Within 1.5 eV of the Fermi level it is lowest (0.10) at +0.70 eV."]}, "run_times": {"this_property": ["Our DFT code, r²SCAN single point with density of states (4 atoms, 9×9×9 k-mesh, 17×17×17 k-mesh for the density of states): 15 s on 4 vCPUs (AMD EPYC)."]}}